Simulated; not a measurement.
{"material": "amorphous Sc₀.₉Zr₀.₁O₁.₅₅ on 4H-SiC", "family": "amorphous insulators on GaN and silicon carbide", "design": {"channel": "4H-SiC", "host": "Sc", "guest": "Zr", "share": 0.1, "nitrogen": 0}, "what": "one cell of amorphous Sc₀.₉Zr₀.₁O₁.₅₅", "formula": "Sc36Zr4O62", "method": "Quenched from the melt with the learned potential PET-MAD, which also gave the vibrations, and relaxed with its cell in r²SCAN (our DFT code). The gap with vibrations is from one snapshot, so its difference from the gap at rest is noisy. A gap is at Γ. It passes over one filled level for every 20 anions, and up to as many empty ones that are spread over fewer than ten atoms. Our DFT code is version 0.2.0, and VASP is version 6.6.1, in our patched build r10. PET-MAD gives forces in two ways, as the gradient of its energy and by a quicker direct prediction, which needn't agree with it. This cell was quenched with the gradient, and the glasses in the method's own check against measurements with the direct forces. The optical permittivity is from r²SCAN in VASP.", "check_against_measurements": {"summary": "Barriers for holes were compared with 18 photoemission values from three groups, mostly of simple oxides on GaN. A change of insulator within one group's values was 0.63 eV off, against 1.03 eV for predicting no change, but among the metal oxides alone it was hardly better than predicting no change. Barriers for electrons failed the same check (1.6 eV off, no better than no change), and oxynitrides, the interface's own dipole and the other properties are unchecked.", "properties": {"barrier for holes": {"bar": "missed, with an error in a change of 0.63 eV, where 0.5 was allowed and predicting no change gives 1.03", "least_change_taken_as_resolved": "0.65 eV"}}, "failed": {"barrier for electrons": "an error in a change of 1.63 eV, against a bar of 0.50 and 1.60 for predicting no change"}}, "known_limit": "Against 12 measured cases on GaN and SiC, ten of this method's conduction edges were within about 0.8 eV, as often high as low. MgO's was about 3 eV too low, and that of an oxide of Al and Ti 1.5 eV too high. So a change in the barrier for electrons between insulators was no better than predicting none.", "caveats": ["By our own rule, a cell is partly crystallised if its cations' strongest Bragg peak is over half a perfect crystal's. Glassy ones have 0.15 to 0.4 of it, and some lie between.", "The hybrid's gaps of these glasses can miss those of real films by about 2 eV either way. Silica's is 9.9 eV against a measured 8.9 (Afanas'ev and Stesmans, 2000), and MgO's barriers on GaN are 2.3 eV for holes and 0.1 for electrons, against a measured 1.2 and 2.8 (Supardan and colleagues, 2019)."], "quench_ps": 13.8, "partly_crystallised": false, "density_g_cm3": 3.847, "optical_permittivity_zz": 4.114, "gap_ev": {"r2scan": 4.366, "hse06": 5.571, "dielectric_dependent_pbe0": 6.265, "dielectric_dependent_pbe0_with_vibrations": 5.978}, "cations": {"Sc": {"anions_around": 5.75, "median_bond_angstrom": 2.111}, "Zr": {"anions_around": 6.0, "median_bond_angstrom": 2.101}}, "largest_force_left_ev_angstrom": 0.018, "structure_from_learned_potential": {"lattice_angstrom": [[10.971, 0.0, 0.0], [0.0, 10.971, 0.0], [0.0, 0.0, 10.971]], "sites_fractional": [["O", 0.6633, 0.3331, 0.099], ["O", 0.2406, 0.4826, 0.8671], ["Zr", 0.9908, 0.9466, 0.6167], ["O", 0.2777, 0.4464, 0.395], ["Sc", 0.3484, 0.6468, 0.8425], ["Sc", 0.2531, 0.7824, 0.504], ["O", 0.032, 0.873, 0.7932], ["Sc", 0.7951, 0.9215, 0.3349], ["O", 0.5178, 0.5743, 0.2371], ["O", 0.6372, 0.005, 0.412], ["Sc", 0.0016, 0.9284, 0.1611], ["O", 0.7517, 0.507, 0.2696], ["Sc", 0.3253, 0.1432, 0.9099], ["O", 0.6547, 0.6265, 0.7347], ["O", 0.6099, 0.8019, 0.073], ["Sc", 0.9244, 0.4053, 0.2227], ["Sc", 0.7733, 0.5433, 0.4527], ["Sc", 0.2838, 0.982, 0.2344], ["O", 0.4807, 0.3155, 0.6359], ["Sc", 0.6596, 0.6697, 0.1888], ["O", 0.2113, 0.7174, 0.9523], ["Sc", 0.0675, 0.475, 0.7967], ["Sc", 0.7823, 0.2407, 0.4816], ["Sc", 0.5144, 0.8504, 0.3932], ["O", 0.4377, 0.3065, 0.891], ["O", 0.9534, 0.092, 0.7372], ["O", 0.8628, 0.2484, 0.3184], ["O", 0.9348, 0.599, 0.808], ["O", 0.555, 0.8431, 0.5907], ["O", 0.1761, 0.6815, 0.3297], ["Sc", 0.8872, 0.6515, 0.9757], ["O", 0.0377, 0.0301, 0.9987], ["O", 0.7848, 0.1058, 0.9226], ["Sc", 0.4984, 0.6694, 0.5997], ["O", 0.4616, 0.93, 0.2366], ["O", 0.8532, 0.6845, 0.5304], ["O", 0.0754, 0.7968, 0.5403], ["O", 0.1769, 0.854, 0.1513], ["O", 0.7667, 0.3989, 0.5625], ["O", 0.9885, 0.3184, 0.8042], ["Sc", 0.8844, 0.9523, 0.8746], ["Sc", 0.5402, 0.1092, 0.2909], ["Sc", 0.7707, 0.1652, 0.0973], ["Sc", 0.1068, 0.406, 0.4666], ["O", 0.718, 0.5795, 0.0151], ["O", 0.9355, 0.8077, 0.288], ["O", 0.4206, 0.3563, 0.188], ["Sc", 0.61, 0.4436, 0.6527], ["O", 0.4632, 0.7991, 0.8727], ["Sc", 0.5069, 0.9544, 0.044], ["Sc", 0.0003, 0.6942, 0.4101], ["O", 0.09, 0.3162, 0.2598], ["O", 0.4069, 0.7022, 0.4347], ["O", 0.4698, 0.0632, 0.6263], ["O", 0.3287, 0.76, 0.6716], ["O", 0.4926, 0.0539, 0.87], ["O", 0.1963, 0.238, 0.4575], ["O", 0.3208, 0.0129, 0.05], ["Sc", 0.3098, 0.1031, 0.5203], ["Sc", 0.8153, 0.7105, 0.7094], ["O", 0.6157, 0.2631, 0.3697], ["O", 0.2651, 0.5481, 0.1362], ["O", 0.7104, 0.1573, 0.6516], ["Sc", 0.3307, 0.3823, 0.7221], ["O", 0.8088, 0.9014, 0.6782], ["O", 0.3171, 0.9345, 0.4368], ["Zr", 0.1597, 0.8942, 0.9334], ["O", 0.6741, 0.7776, 0.3334], ["Sc", 0.275, 0.2962, 0.2893], ["Sc", 0.615, 0.7069, 0.9156], ["O", 0.2584, 0.2115, 0.7398], ["Zr", 0.5911, 0.3994, 0.2517], ["O", 0.152, 0.4259, 0.6424], ["O", 0.9894, 0.7942, 0.0299], ["O", 0.364, 0.1386, 0.3289], ["O", 0.9703, 0.5101, 0.391], ["Sc", 0.612, 0.4269, 0.9527], ["O", 0.8918, 0.0232, 0.4641], ["O", 0.7846, 0.7879, 0.8853], ["Sc", 0.4185, 0.9193, 0.7406], ["O", 0.596, 0.5487, 0.5005], ["Sc", 0.5453, 0.1937, 0.7516], ["O", 0.2629, 0.9811, 0.8147], ["O", 0.9748, 0.2678, 0.5308], ["O", 0.429, 0.5391, 0.7057], ["O", 0.6764, 0.3412, 0.8078], ["O", 0.9185, 0.2822, 0.0787], ["Sc", 0.0238, 0.1588, 0.3885], ["Sc", 0.0857, 0.215, 0.6742], ["Sc", 0.0743, 0.1965, 0.095], ["Sc", 0.665, 0.9885, 0.594], ["O", 0.9887, 0.5575, 0.1074], ["Sc", 0.3427, 0.5816, 0.3041], ["O", 0.5988, 0.093, 0.124], ["O", 0.13, 0.0537, 0.5679], ["O", 0.8394, 0.0147, 0.1864], ["O", 0.1076, 0.0712, 0.2413], ["Zr", 0.1339, 0.6717, 0.1281], ["Sc", 0.8309, 0.2244, 0.7918], ["O", 0.2312, 0.2612, 0.0352], ["Sc", 0.3367, 0.4166, 0.0193], ["O", 0.4761, 0.5531, 0.9534]]}, "structure_after_r2scan": {"lattice_angstrom": [[11.037, -0.069, -0.326], [-0.069, 11.152, -0.292], [-0.326, -0.292, 10.453]], "sites_fractional": [["O", 0.6576, 0.335, 0.1177], ["O", 0.2546, 0.4847, 0.8679], ["Zr", 0.985, 0.9522, 0.6032], ["O", 0.2761, 0.4391, 0.404], ["Sc", 0.3585, 0.6483, 0.841], ["Sc", 0.2493, 0.777, 0.4867], ["O", 0.016, 0.8626, 0.7747], ["Sc", 0.7764, 0.9234, 0.3096], ["O", 0.5215, 0.5696, 0.2196], ["O", 0.6346, 0.0074, 0.4141], ["Sc", 0.0038, 0.9234, 0.162], ["O", 0.754, 0.5113, 0.2775], ["Sc", 0.3211, 0.1305, 0.905], ["O", 0.6658, 0.6324, 0.7156], ["O", 0.6241, 0.8073, 0.085], ["Sc", 0.9136, 0.4048, 0.2135], ["Sc", 0.7877, 0.5356, 0.47], ["Sc", 0.2792, 0.9859, 0.2384], ["O", 0.4826, 0.307, 0.6408], ["Sc", 0.6653, 0.6668, 0.1982], ["O", 0.2291, 0.7287, 0.9523], ["Sc", 0.0744, 0.4821, 0.8037], ["Sc", 0.7832, 0.2366, 0.4879], ["Sc", 0.5065, 0.854, 0.3946], ["O", 0.4415, 0.3104, 0.9003], ["O", 0.9559, 0.1006, 0.7411], ["O", 0.8489, 0.2456, 0.2986], ["O", 0.9406, 0.6024, 0.8113], ["O", 0.5498, 0.8436, 0.5972], ["O", 0.1699, 0.6541, 0.3359], ["Sc", 0.8931, 0.6568, 0.9845], ["O", 0.0344, 0.0197, 0.9899], ["O", 0.769, 0.1065, 0.9168], ["Sc", 0.5063, 0.6626, 0.5882], ["O", 0.4531, 0.9329, 0.2326], ["O", 0.8652, 0.6889, 0.5297], ["O", 0.0749, 0.8151, 0.5118], ["O", 0.1707, 0.8461, 0.2107], ["O", 0.773, 0.3972, 0.5782], ["O", 0.0041, 0.3252, 0.8177], ["Sc", 0.8754, 0.9668, 0.8671], ["Sc", 0.5344, 0.1143, 0.3033], ["Sc", 0.7627, 0.1687, 0.1125], ["Sc", 0.1059, 0.4075, 0.4591], ["O", 0.7288, 0.5853, 0.0199], ["O", 0.9063, 0.7982, 0.2646], ["O", 0.413, 0.3654, 0.213], ["Sc", 0.6099, 0.437, 0.652], ["O", 0.4742, 0.8077, 0.875], ["Sc", 0.504, 0.9418, 0.0449], ["Sc", 0.9906, 0.6928, 0.3909], ["O", 0.0779, 0.3176, 0.254], ["O", 0.4092, 0.7017, 0.4194], ["O", 0.4777, 0.0645, 0.635], ["O", 0.3317, 0.7474, 0.6638], ["O", 0.4829, 0.056, 0.8815], ["O", 0.1903, 0.2388, 0.46], ["O", 0.299, 0.9969, 0.0396], ["Sc", 0.3029, 0.1084, 0.5369], ["Sc", 0.8298, 0.7244, 0.7127], ["O", 0.6175, 0.2624, 0.3863], ["O", 0.2731, 0.5497, 0.1266], ["O", 0.7153, 0.1654, 0.6579], ["Sc", 0.3349, 0.3826, 0.7166], ["O", 0.8052, 0.9103, 0.6748], ["O", 0.3209, 0.9349, 0.4511], ["Zr", 0.1566, 0.8897, 0.9129], ["O", 0.6643, 0.7803, 0.349], ["Sc", 0.2669, 0.2859, 0.2922], ["Sc", 0.6253, 0.7107, 0.9143], ["O", 0.2648, 0.2073, 0.7272], ["Zr", 0.5907, 0.4088, 0.2814], ["O", 0.151, 0.4223, 0.6464], ["O", 0.0195, 0.7871, 0.0262], ["O", 0.3606, 0.139, 0.341], ["O", 0.9633, 0.5057, 0.395], ["Sc", 0.6147, 0.436, 0.9708], ["O", 0.8853, 0.0252, 0.4464], ["O", 0.7944, 0.7958, 0.8945], ["Sc", 0.4195, 0.9131, 0.7304], ["O", 0.5913, 0.5204, 0.4749], ["Sc", 0.552, 0.197, 0.7696], ["O", 0.255, 0.9754, 0.7882], ["O", 0.9705, 0.2715, 0.524], ["O", 0.4353, 0.5348, 0.6904], ["O", 0.6808, 0.3496, 0.822], ["O", 0.9062, 0.2798, 0.0508], ["Sc", 0.0167, 0.1544, 0.3825], ["Sc", 0.0824, 0.2221, 0.673], ["Sc", 0.0646, 0.1953, 0.0815], ["Sc", 0.6577, 0.9965, 0.6024], ["O", 0.9974, 0.5602, 0.1119], ["Sc", 0.3522, 0.5578, 0.3027], ["O", 0.6015, 0.084, 0.1363], ["O", 0.1148, 0.0632, 0.5538], ["O", 0.8485, 0.0158, 0.1711], ["O", 0.1097, 0.0798, 0.2326], ["Zr", 0.1461, 0.6744, 0.1302], ["Sc", 0.839, 0.2382, 0.8185], ["O", 0.2311, 0.2534, 0.0412], ["Sc", 0.3358, 0.4051, 0.0248], ["O", 0.4954, 0.57, 0.942]]}, "run_times": ["r²SCAN and HSE06 on the channel's crystal in our DFT code (8 atoms): 8 s on 16 vCPUs (Intel Xeon).", "melt and quench of the insulator on the channel with PET-MAD, 10 runs (282 atoms): 1,263 to 1,778 s each on 16 vCPUs (AMD EPYC).", "r²SCAN relaxation of the stack in our DFT code, 10 runs (378 atoms): 177 to 737 s each on 16 vCPUs (AMD EPYC, Intel Xeon).", "melt, quench and vibrations of the glass with PET-MAD, on its energy's gradient, 6 runs (102 atoms): 2,835 to 3,327 s each on 4 vCPUs (AMD EPYC).", "r²SCAN relaxation of the glass in our DFT code, 6 runs (102 atoms): 79 to 308 s each on 16 vCPUs (AMD EPYC, Intel Xeon).", "levels of the glass in our DFT code, once with HSE06 and twice with dielectric-dependent PBE0, 6 runs (102 atoms): 194 to 347 s each on 16 vCPUs (AMD EPYC, Intel Xeon)."]}